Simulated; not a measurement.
{"formula": "C7H14ClN10NdO6", "space_group": "P-1", "property": "point defect", "of": {"defect": "Nd vacancy"}, "method": {"name": "r²SCAN+rVV10 supercell at one k-point, searched from several starting structures in PBEsol, corrected for its size, and set against HSE06's band edges", "program": "VASP 6.6.1, with our DFT code for the band edges and the permittivity, and pydefect 0.10.1 for the correction"}, "notes": ["Charges from +3 to −3 were calculated, in a supercell of 78 atoms whose images lie 8.9 Å apart. There, at one mean-value k-point, away from Γ, VASP relaxed 20 defect structures with PBEsol, and then, with r²SCAN+rVV10, the best at each charge that the defect held. A relaxation stops, often at its first step in the second functional, once it is predicted to gain under 4 meV more in the first or 8 meV in the second, and that gain is counted. One that runs out of steps may have up to 50 meV left. The size correction (after Kumagai and Oba) uses a static permittivity of 4.1 to 5.4 by axis.", "Each charge's spin was chosen at a k-point that splits degenerate levels, and in PBEsol unless another came close there, so a higher one may be the true one. Only the nearest neighbours are listed, so longer bonds may be left out.", "The remaining notes are on the crystal's structure and ground state.", "Nd is calculated as trivalent, with its 4f electrons held in the core, so their moment and levels are left out. Its PAW file is pslibrary's, regenerated with an added f projector that was set by agreement with VASP.", "The gap in r²SCAN+rVV10 is usually too narrow, but the 4f levels that are left out, above all Pr's and Tb's, can really lie inside a wide gap, and make the real one narrower still."], "caution": "Some of these results are doubtful; see the notes after them.", "values": {"stable_charges": null, "transition_levels": null, "formation_energy_with_fermi_level_at_valence_band_top_eV": null, "formation_energy_with_fermi_level_in_mid_gap_eV": null}, "structure": {"cell": {"a": 8.862, "b": 10.005, "c": 9.76, "alpha": 65.53, "beta": 71.71, "gamma": 85.7}, "sites": [["Nd", "2i", 0.1107, 0.0616, 0.1723], ["C", "2i", 0.0838, 0.7952, 0.5473], ["C", "2i", 0.1251, 0.7755, 0.0349], ["C", "2i", 0.1676, 0.6658, 0.6383], ["C", "2i", 0.2425, 0.6685, 0.0993], ["C", "2i", 0.2985, 0.0325, 0.588], ["C", "2i", 0.3255, 0.5613, 0.4443], ["C", "2i", 0.373, 0.5511, 0.9092], ["O", "2i", -0.0128, 0.8549, 0.626], ["O", "2i", 0.0762, 0.7643, 0.9325], ["O", "2i", 0.0851, 0.8703, 0.0907], ["O", "2i", 0.1222, 0.8346, 0.4005], ["O", "2i", 0.1629, 0.0695, 0.69], ["O", "2i", 0.2748, 0.1346, 0.8924], ["N", "2i", 0.1149, 0.4321, 0.6356], ["N", "2i", 0.19, 0.4206, 0.1313], ["N", "2i", 0.1807, 0.3612, 0.551], ["N", "2i", 0.2052, 0.559, 0.5712], ["N", "2i", 0.2401, 0.3437, 0.0503], ["N", "2i", 0.2726, 0.5523, 0.0453], ["N", "2i", 0.3107, 0.4358, 0.4312], ["N", "2i", 0.3542, 0.4189, 0.9115], ["N", "2i", 0.4419, 0.6683, 0.3542], ["N", "2i", 0.4697, 0.6647, 0.7911], ["H", "2i", 0.0942, 0.6103, 0.7609], ["H", "2i", 0.1506, 0.1773, 0.6327], ["H", "2i", 0.1925, 0.6179, 0.2276], ["H", "2i", 0.2238, 0.1088, 0.8299], ["H", "2i", 0.279, 0.7089, 0.6357], ["H", "2i", 0.2736, 0.0405, 0.4823], ["H", "2i", 0.3547, 0.7294, 0.0674], ["H", "2i", 0.3249, 0.9206, 0.6548], ["H", "2i", 0.3723, 0.0816, 0.8862], ["H", "2i", 0.4013, 0.1066, 0.5539], ["H", "2i", 0.4117, 0.7731, 0.3341], ["H", "2i", 0.4435, 0.3618, 0.2907], ["H", "2i", 0.4978, 0.7485, 0.8139], ["H", "2i", 0.4773, 0.3448, 0.7399], ["Cl", "2i", 0.4305, 0.043, 0.177]], "relaxed_in": "r²SCAN+rVV10", "starting_structure": "a measured one from the Crystallography Open Database"}, "ground_state": {"method": "r²SCAN+rVV10", "program": "our DFT code", "energy_above_hull_meV_per_atom": 209, "magnetic_order_without_4f_moments": "none"}, "notes_on_the_results": {"notes": ["The band edges are HSE06's, by our DFT code, 5.3 eV apart. Aligned by the mean electrostatic potential, HSE06's valence-band top lies 0.54 eV below r²SCAN+rVV10's, and its conduction-band bottom 0.55 eV above r²SCAN+rVV10's, whose gap is 4.24 eV with the supercell's settings. The 4f electrons of Nd are held in the core, so any band edge, level or trapping that they would bring is left out. Unless it is said below, a deep level stays put while those edges move, so its depth changes by that edge's shift.", "The defect's levels aren't settled, since at a charge of −1 a run didn't finish or didn't settle, and at a charge of +3, +1, −2 and −3 the whole cell rearranged. Started from the same rearrangement, the perfect supercell gains nothing that matters in PBEsol, so the rearrangement is the defect's own, and reaches too far for this cell.", "The study goes on without counting those runs of the defect, so none of the numbers below is settled. That leaves no calculated state at a charge of +3, +1, −2 and −3, though one there may be stable. It may lie far lower, so any formation energy below may be far too high, and any charge beyond those that were calculated is a guess. As the Fermi level rises through the gap, the defect's charge goes from 0 to −1. (0/−1) isn't settled: at a charge of 0, a further hole may well be held like the one before it, but this method can't show by how much. It isn't known whether the defect can turn positive. At a charge of −1 the hole has a wide orbital made of the band's own states, so that hole's energy is counted from the valence-band top, and moves with it from r²SCAN to HSE06.", "At a charge of −1, with two unpaired electrons and 32% of the atoms' spin on two O, one H atom nearby moves 1.5 Å towards the site, and then has 1 O at 0.97 Å, while 2 other H atoms move 0.9 to 1.0 Å towards the site.", "Formation energy, not settled: 7.47 eV with the Fermi level in mid-gap (9.89 eV or less at the valence-band top and 4.80 eV at the conduction-band bottom), with a chemical potential, counted from the element at 0 K, of −6.86 eV for Nd, in equilibrium with elemental C, solid C₃H₆N₆, solid NH₄CH₂O₂N from the Materials Project and solid Nd(CO₃)(OH) from the Materials Project. By these energies the crystal can't form from Cl₂, H₂, N₂ and O₂ at 1000 K and 1 bar (−1.20 eV for Cl, −0.71 eV for H, −1.03 eV for N and −1.10 eV for O), so, of the growths that its competing phases allow, the one that needs the least of those gases is taken, whether or not it is the best. The competing phases have Nd only as trivalent, so a real phase with another valence could raise the defect's least cost. These energies put the crystal 204 meV per atom above its competing phases of other formulas, so it is taken as level with them, which narrows the chemical potentials' range or fixes them.", "At a charge of +3, +1, −1, −2 and −3 at least one starting structure didn't settle, or rearranged the whole cell, and is left out.", "These further numbers aren't settled. A state at a charge of 0 isn't counted, since some of the charge is in a band. States at a charge of −2 and −3 aren't counted, since the whole cell rearranged. If they are counted, then by r²SCAN+rVV10's own states, at 0, −1, −2 and −3, (0/−2) lies 1.14 eV above the valence-band top, the metastable (0/−1) lies 1.29 eV above the valence-band top and (−2/−3) lies 1.89 eV above the valence-band top. A carrier in a wide orbital is counted from its band edge there, and moves with it from r²SCAN to HSE06. The energy of so spread a hole depends on the cell. At its one k-point, the perfect crystal's highest filled level lies 0.01 eV below the valence-band top. The formation energy in mid-gap is then 5.02 eV, under the conditions of growth that favour the defect most."], "on_the_method": {"known_error": "This sort of defect wasn't checked systematically, but donors' levels deeper than 0.1 eV were 0.4 eV from measured ones on average, and anion vacancies' 0.6 eV; formation energies were 0.5 eV off for Schottky and Frenkel pairs, nearly all in halides, and a like calculation of neutral oxygen vacancies was 0.8 eV off."}}, "run_times": {"this_property": ["Our DFT code, r²SCAN single point, 2 runs (78 atoms): 15 s (18 k-points) and 33 s (60 k-points) on 16 vCPUs (AMD EPYC).", "Our DFT code, r²SCAN single point with band energies, 3 runs (78 atoms): from 20 s (36 k-points, bands at 4 k-points) to 37 s (18 k-points, bands at 53 k-points) on 16 vCPUs (AMD EPYC), summing to 87 s.", "Our DFT code, HSE06 single point with band energies (78 atoms, 8 k-points, bands at 3 k-points): 4.0 min on 32 vCPUs (AMD EPYC).", "Our DFT code, r²SCAN DFPT Γ-point phonons, permittivity and Born charges with their ground state (78 atoms, 18 k-points): 2.8 h on 16 vCPUs (AMD EPYC).", "pydefect, finite-size charge corrections, 24 runs: 2 to 4 s each on 4 vCPUs, summing to 60 s.", "Its runs, timed or not, include those on the perfect crystal, and any on an element, but not those behind its hull of competing phases."]}}